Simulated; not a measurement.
{"formula": "Rb2AgInBr6", "space_group": "P2_1/c", "property": "effective masses", "method": {"name": "r²SCAN+rVV10 without spin–orbit coupling or phonons, as the bare bands' conductivity masses, averaged over each edge's carriers at 300 K", "program": "The DFT code and BoltzTraP2 26.3.1", "known_error": "In our tests against HSE06 with spin–orbit coupling, r²SCAN's mean masses were 8% off for the electrons of 12 semiconductors and 13% off for the holes of nine, which were mostly too light."}, "notes": ["A carrier's mass is the harmonic mean over directions.", "The distance to the next band is the least at one k-point, among the states within 0.1 eV of the edge.", "Spin–orbit coupling on its heavy atoms can change the masses markedly.", "The remaining notes are on the crystal's structure and ground state.", "r²SCAN+rVV10 puts Cu's and Ag's filled d levels too high, so such a compound's gap is typically 1 to 2 eV too narrow, and can close."], "caution": "The crystal's structure or ground state is in some doubt; see the notes after the results.", "structure": {"cell": {"a": 7.506, "b": 7.692, "c": 13.2, "beta": 124.23}, "sites": [["Rb", "4e", 0.2305, 0.0598, 0.7498], ["Ag", "2a", 0, 0, 0], ["In", "2d", 0.5, 0, 0.5], ["Br", "4e", 0.1756, 0.1972, 0.468], ["Br", "4e", 0.2768, 0.7079, 0.4734], ["Br", "4e", 0.3174, -0.004, 0.2569]], "relaxed_in": "r²SCAN+rVV10", "starting_structure": "a calculated one from the Alexandria database"}, "values": {"electron_mass_mₑ": 0.38, "electron_masses_by_direction_mₑ": {"along b": 0.35, "at 9° from the normal to the ab plane": 0.38, "at 9° from a": 0.41}, "electron_density_of_states_mass_mₑ": 0.37, "effective_density_of_conduction_states_at_300_K_per_cm3": 5.7e+18, "conduction_bottom_at": "Γ", "distance_to_the_next_conduction_band_eV": 1.63, "hole_mass_mₑ": 0.99, "hole_masses_by_direction_mₑ": {"along b": 0.85, "at 2° from a": 0.95, "at 2° from the normal to the ab plane": 1.2}, "hole_density_of_states_mass_mₑ": 3.3, "effective_density_of_valence_states_at_300_K_per_cm3": 1.5e+20, "valence_top_at": "Γ", "distance_to_the_next_valence_band_eV": 0.0}, "ground_state": {"method": "r²SCAN+rVV10", "program": "dft", "energy_above_hull_meV_per_atom": 0, "magnetic_order": "none"}, "notes_on_the_results": {"notes": ["The remaining notes are on the crystal's structure and ground state.", "Learned potentials relaxed some other structures of this formula and put them higher, and DFT didn't calculate them, so one may still be lower."]}, "run_times": {"this_property": ["r²SCAN+rVV10 single point with band energies, 6 runs (20 atoms, 18 k-points): from 23 s (bands at 32 k-points) to 79 s (bands at 320 k-points) on 16 vCPUs (Intel Xeon), summing to 4.3 min.", "BoltzTraP2, band interpolation and Boltzmann transport (20 atoms, 5 bands, 659 irreducible k-points): 15 s on 4 vCPUs (AMD EPYC).", "Together these used 70 vCPU-minutes."]}}